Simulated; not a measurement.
{"formula": "YAuGe", "space_group": "Imm2", "property": "relaxed structure and formation energy", "method": {"name": "r²SCAN", "program": "our DFT code", "known_error": "On alloys and other crystals with few anions or none in our tests, it missed measured formation enthalpies by 0.05 eV per atom and volumes by 1.5% on average. Its competing phases and elements may have used any of our builds. Put on one zero, their energies agreed within 0.13 meV per atom in nine of ten, but about one magnetic run in fifty ended in another state."}, "notes": ["A learned potential took the relaxation's first steps, and DFT finished it. No distortion of lower symmetry was looked for, except any that an order of spins or orbitals brings, so the crystal may be unstable against one.", "The values with spin–orbit coupling rest on a further run, with no atom moved. All the others leave it out. In our tests on six compounds, our DFT code and VASP differed by 0.01 eV per atom on average in the coupling's effect on the formation energy.", "The hull is built from a list of measured and predicted phases of these elements, in the same method. Most of those were relaxed by a learned potential and then loosely by DFT, which in a few left the potential's cell as it was.", "In our tests the cohesive energies of 22 transition metals missed by 0.4 eV per atom on average, and a compound carries its elements' errors in proportion.", "The states at the Fermi level are averaged over about 0.1 eV.", "A label such as Y1 counts that element's sites, in the structure's order.", "The formation energy is relative to hcp Y (ferromagnetic in r²SCAN, unlike the real metal; the moments lower that metal by about 40 meV per Y atom), fcc Au and diamond Ge."], "structure": {"cell": {"a": 4.388, "b": 7.429, "c": 7.65}, "sites": [["Y", "2a", 0, 0, 0], ["Y", "2b", 0, 0.5, 0.0524], ["Au", "4d", 0, 0.2075, 0.3542], ["Ge", "4d", 0, 0.2561, 0.6868]], "relaxed_in": "r²SCAN", "before_relaxation": {"source": "a calculated one from the Alexandria database", "space_group": "Imm2", "cell": {"a": 4.454, "b": 7.314, "c": 7.767}, "sites": [["Y", "2a", 0, 0, 0], ["Y", "2b", 0, 0.5, 0.0557], ["Au", "4d", 0, 0.2093, 0.3566], ["Ge", "4d", 0, 0.266, 0.6872]]}}, "values": {"formation_energy_eV_per_atom": -0.875, "energy_above_hull_meV_per_atom": 45, "cohesive_energy_eV_per_atom": 4.68, "band_gap_eV": 0.0, "states_at_fermi_level_per_eV_per_atom": 0.47, "unenhanced_sommerfeld_coefficient_mJ_per_K2_per_mol_of_atoms": 1.11, "density_g_per_cm3": 9.55, "volume_Å3_per_atom": 20.78, "magnetic_order": "none", "formation_energy_with_spin_orbit_eV_per_atom": -0.901, "band_gap_with_spin_orbit_eV": 0.0, "states_at_fermi_level_with_spin_orbit_per_eV_per_atom": 0.46, "dimensions_of_bonding": 3, "is_polar": true, "nearest_neighbours_Å": {"Au–Ge": 2.56, "Y–Ge": 3.06, "Y–Au": 3.08}, "neighbours": {"Y1": "6 Ge (2 at 3.06 and 4 at 3.18 Å), 6 Au (2 at 3.12 and 4 at 3.28 Å) and 2 Y at 3.74 Å", "Y2": "6 Au (4 at 3.08 and 2 at 3.17 Å), 6 Ge (4 at 3.08 and 2 at 3.33 Å) and 2 Y at 3.74 Å", "Au": "3 Ge (2 at 2.56 and 1 at 2.57 Å), 6 Y at 3.08 to 3.28 Å and 1 Au at 3.08 Å", "Ge": "3 Au (2 at 2.56 and 1 at 2.57 Å) and 6 Y at 3.06 to 3.33 Å"}, "shortest_distances_of_other_pairs_Å": {"Ge–Ge": 3.62}, "lowest_mixture_of_other_formulas": [{"formula": "Y3Au4Ge4", "space_group": "Immm", "share_of_atoms": 0.524, "formation_energy_eV_per_atom": -0.733, "structure_is_by_analogy": true}, {"formula": "Y3AuGe3", "space_group": "C2/m", "share_of_atoms": 0.333, "formation_energy_eV_per_atom": -0.921, "structure_is_from": "Alexandria"}, {"formula": "YAu2", "space_group": "I4/mmm", "share_of_atoms": 0.143, "formation_energy_eV_per_atom": -0.919, "structure_is_from": "the Materials Project"}], "energy_above_that_mixture_meV_per_atom": -53}, "measured": ["Measured on YGeAu (P63mc): Sommerfeld coefficient 0.22 mJ/(K² mol of atoms) (down to 0.5 K, from the heat capacity, on a single crystal).", "Measured on YGeAu (P63mc): band gap 0 eV (a metal, no gap).", "Measured on YGeAu (P63mc): volume 20.52 Å³/atom (diffraction)."], "notes_on_the_results": {"notes": ["The crystal lies 45 meV per atom above another structure of this formula, a measured one (COD 1510171) in space group P6_3mc. That structure has a formation energy of −0.919 eV per atom and 21.0 Å³ per atom, and is listed with 6 atoms in its primitive cell. On its own mesh of k-points, that structure's gap is zero in r²SCAN.", "No lower state came from starting with parallel or opposed spins."]}, "run_times": {"relaxation_and_ground_state": ["The learned potential PET-MAD, first guess at the structure, which DFT may not use (6 atoms): 11 s on 4 vCPUs (AMD EPYC).", "Our DFT code, r²SCAN single point, 9 runs: from 16 s (6 atoms, 256 k-points, light settings) to 56 s (12 atoms, 128 k-points, spin-polarised, light settings) on 4 vCPUs (Intel Xeon), summing to 5.0 min.", "Our DFT code, r²SCAN single point, 2 runs (12 atoms, 128 k-points, spin-polarised, light settings): 14 to 22 s each on 16 vCPUs (Intel Xeon).", "Our DFT code, r²SCAN relaxation (6 atoms, 320 k-points, 6 steps): 45 s on 4 vCPUs (Intel Xeon).", "Our DFT code, r²SCAN single point with band energies (6 atoms, 360 k-points, bands at 317 k-points): 19 s on 16 vCPUs (Intel Xeon).", "Our DFT code, r²SCAN single point with density of states (6 atoms, 192 k-points, 1,536-point k-mesh for the density of states): 28 s on 4 vCPUs (Intel Xeon).", "Our DFT code, r²SCAN+SOC single point with density of states (6 atoms, 192 k-points, 1,536-point k-mesh for the density of states): 32 s on 16 vCPUs (Intel Xeon).", "Together these used 49 vCPU-minutes."]}}